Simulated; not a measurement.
{"formula": "HgFe2Br8", "space_group": "C2/m", "property": "orbital make-up of the electronic states", "method": {"name": "r²SCAN+U+rVV10 (U = 2.5 eV on Fe), with Löwdin's projections of the states", "program": "our DFT code", "known_error": "In our tests on eleven compounds of Cr to Ni, VASP's U, which acts on other orbitals than our DFT code's, gave the d states 1 to 9 points more of the valence edge, in one made the lowest empty state another band's, and moved the d states' centre up by up to 0.4 eV and the anion's p down by up to 0.6 in the five where those were compared, while another choice of orbitals often changes a share by 10 to 60% of itself."}, "notes": ["Our DFT code projects the states on free atoms' orbitals, made orthogonal by Löwdin's method, and our own script averages over energy, so counts and shares are approximate.", "A shell's centre is the mean energy of the middle 80% of its filled states, over all its element's atoms, and its marks are the means around their 10% and 90% points. Its count includes its share of the bonds, so a formally empty shell has one too.", "Energies are from the valence-band top, and states are counted down to −12 eV, or −17 for Hg 5d and Br 4p. A shell may have gaps between its marks, so its centre is a mean and needn't be a level. Weight in a distant band can pull a mark far out, and the centre too.", "The U lowers the filled states of the shell that it acts on and raises the empty ones, so these figures depend on its size.", "The shares of the highest filled and the lowest empty state are means over any states that are degenerate with them. Those within 0.3 eV can differ, since a flatter band nearby can outweigh that state.", "The rest of the states lies in shells that aren't named, such as most elements' outer s, or in no orbital, as between the atoms. Most metals' empty p shells aren't projected on, so their neighbours' counts and shares take in part of that weight.", "These states are calculated without spin–orbit coupling, which would split Br 4p and Hg 5d.", "The remaining notes are on the crystal's structure and ground state.", "In our tests on five chlorides and bromides, the gap in r²SCAN with a U was up to 1.5 eV too narrow.", "r²SCAN+U+rVV10 can choose the wrong magnetic order, or give one to a crystal that really has none."], "caution": "The crystal's structure or ground state is in some doubt; see the notes after the results.", "values": {"filled_shells": {"Hg 5d": {"electrons_per_atom": 10.0, "centre_eV": -5.65, "lower_mark_eV": -5.9, "upper_mark_eV": -4.5}, "Fe 3d": {"electrons_per_atom": 5.9, "centre_eV": -5.49, "lower_mark_eV": -6.3, "upper_mark_eV": -1.5}, "Br 4p": {"electrons_per_atom": 5.5, "centre_eV": -1.55, "lower_mark_eV": -3.6, "upper_mark_eV": -0.3}}, "shares_within_0.3_eV_of_the_valence_band_top_percent": {"Br 4p": 93, "Fe 3d": 4, "Hg 5d": 3, "the rest": 1}, "shares_within_0.3_eV_of_the_conduction_band_bottom_percent": {"Fe 3d": 71, "Br 4p": 19, "the rest": 10}, "shares_of_the_highest_filled_state_percent": {"Br 4p": 92, "Hg 5d": 6, "Fe 3d": 1}, "shares_of_the_lowest_empty_state_percent": {"Fe 3d": 71, "Br 4p": 8, "the rest": 20}}, "structure": {"cell": {"a": 13.667, "b": 7.838, "c": 6.429, "beta": 93.15}, "sites": [["Hg", "2a", 0, 0, 0], ["Fe", "4i", 0.1771, 0, 0.6254], ["Br", "4i", 0.1781, 0, 0.2577], ["Br", "4i", 0.338, 0, 0.7494], ["Br", "8j", 0.088, 0.2401, 0.7477]], "relaxed_in": "r²SCAN+U+rVV10 (U = 2.5 eV on Fe)", "starting_structure": "a calculated one from the Open Quantum Materials Database"}, "ground_state": {"method": "r²SCAN+U+rVV10", "program": "our DFT code", "energy_above_hull_meV_per_atom": 58, "magnetic_order": "antiferromagnetic"}, "notes_on_the_results": {"notes": ["The remaining notes are on the crystal's structure and ground state.", "The crystal's relaxation moved far from the starting structure."]}, "run_times": {"this_property": ["Our DFT code, r²SCAN+U+rVV10 single point with density of states (22 atoms, 48 k-points, 252-point k-mesh for the density of states, spin-polarised): 1.8 min on 16 vCPUs (Intel Xeon)."]}}